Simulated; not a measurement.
{"material": "amorphous SiO₂/largely crystalline HfO₂ with an oxide layer of B, at 3.6×10¹⁴ cations/cm²", "family": "thinner and thicker dipole layers between amorphous silica and largely crystalline hafnia", "design": {"dopant": "B", "codopant": null, "share": 50, "cations": 4}, "added_cations_1e14_per_cm2": {"B": 3.63}, "method": "Learned potentials made this structure. NEP89 quenched the two films, and PET-MAD relaxed them, and then, with every mass set to 25 u, melted the middle of the stack at 5000 K, held it at 3200 K for 4.5 ps, cooled it to 1400 K in 9 ps and then to 100 K, and relaxed it. r²SCAN at 500 eV (PAW, Γ point, dipole correction) then relaxed it for up to 12 steps, towards 0.12 eV/Å. Atoms tagged 0 stayed where the potentials put them, and those tagged 2 moved as one body. The undoped stacks' and crystalline oxides' values were calculated beforehand in the DFT code, with the same PAW files. A threshold shift is the vacuum step of a blank, which is the same stack with a layer of HfO₂, less this stack's. The blank's layer has as many cations as this one. What HSE06 adds to the blank is taken from a blank with eight. No cell was tested for whether bonds still join the silica to the hafnia.", "check_against_measurements": "At this dose the method failed its check. With La, Al and Y, mean shifts from the blank were 0.165 V off, where predicting no shift gives 0.166, though the three came out in the measured order. From the stack with no layer, which wasn't the check's zero, they were 0.05 V off. The measured values were interpolated or scaled from other doses, and the other elements and quantities are unchecked at this one. No measured shift was compared for B.", "limits": "There is no silicon channel, gate metal or fixed charge, and the layer was put at the interface by hand. The potentials have no explicit long-range electrostatics. PET-MAD's energies favour large dipoles more than r²SCAN's do, so it probably exaggerates differences between layers. The slab's free faces can set its gap. The melt's height is fixed by an assumed volume for each oxide, which the added thickness mostly repeats.", "note": "This is one small glass. Its step scatters from glass to glass by 0.6 to 1.2 V, depending on the layer, so only the mean of many is a prediction. A state's shares are as the DFT code divides it among the atoms, and another division would give other shares.", "zero_of_the_shifts": "The blank only adds HfO₂ to HfO₂, which should shift nothing, yet its vacuum step lies 0.21 ± 0.05 V from that of the stack with no layer, for an unknown cause. So the zero of these shifts is unsure by about that much, and those from the blank were mostly more negative than the measured ones. This layer's mean shift is negative from the blank and positive from the stack with no layer, so the calculation doesn't show which way it moves a threshold.", "threshold_shift_of_all_cells_V": {"mean": -0.098, "standard_error": 0.08, "cells": 127, "mean_from_the_stack_with_no_layer": 0.111}, "r2SCAN": {"vacuum_step_hafnia_less_silica_eV": -1.857, "slab_gap_eV": 4.15, "highest_filled_state_shares": {"O": 0.94, "Si": 0.0, "Hf": 0.03, "B": 0.03}, "lowest_empty_state_shares": {"O": 0.39, "Si": 0.0, "Hf": 0.6, "B": 0.0}, "threshold_shift_V": 0.455, "largest_force_left_eV_per_angstrom": 0.104, "dopants": {"B": {"effective_coordination_number": 3.12, "oxygen_bond_angstrom": 1.397, "share_of_its_oxygens_on_Si": 0.0, "share_of_its_oxygens_on_Hf": 0.91}}, "Si_O_Si_bridges": 47, "oxygens_on_one_Si": 2, "O_O_bonds": 0}, "structure_from_the_learned_potentials": {"cell_angstrom": [10.5, 10.5, 28.0], "elements": "O O O Si O Si Si Si Si O O O Si O O Si O O Si O Si O O Si O Si O Si O Si O O O O O Si O O Si O Si O O O O O O Si O O O O O O O Si O Si Si Si Si O Si O O O O O Si O O O O Hf O Hf Hf O O O O O O O O O Hf Hf O O O Hf O Hf O O O O Hf O Hf O O O Hf O Hf Hf O O O O Hf Hf Hf O Hf Hf O Hf O O O Hf Hf Hf O O O Hf O Hf O O O O O O O O Hf O O O B O O O B B B O O O", "tags": "1010011110010111110000110000100011111101010100100001000111101011010101002212212212222111212111222221221121112122122111121111221212211121211112221111111111", "positions_angstrom": [[3.076, 5.395, 10.199], [8.64, 5.703, 7.762], [1.826, 9.727, 9.389], [5.654, 4.928, 6.953], [6.681, 10.021, 9.062], [5.342, 0.368, 8.998], [0.851, 4.319, 12.018], [2.978, 6.438, 11.459], [1.726, 4.876, 9.425], [6.353, 4.644, 8.399], [8.553, 8.902, 7.644], [1.39, 2.856, 12.468], [1.719, 0.686, 8.743], [8.241, 0.877, 12.305], [7.989, 6.146, 12.069], [9.29, 10.322, 11.647], [4.952, 0.936, 10.463], [0.306, 0.387, 11.965], [2.967, 1.622, 6.174], [2.766, 3.223, 5.863], [8.082, 9.222, 9.142], [2.188, 3.916, 8.232], [8.152, 7.77, 9.878], [1.555, 1.425, 11.674], [8.873, 7.211, 5.615], [7.969, 4.474, 8.609], [9.904, 9.843, 5.603], [2.728, 4.519, 6.817], [9.838, 4.48, 12.524], [0.227, 0.651, 6.144], [0.451, 7.987, 6.985], [4.494, 1.259, 5.681], [7.475, 3.415, 12.551], [9.064, 10.208, 10.026], [8.309, 4.383, 10.19], [3.032, 8.684, 9.288], [1.604, 1.643, 10.049], [6.367, 8.088, 11.548], [8.563, 2.838, 6.221], [3.008, 0.936, 12.204], [8.208, 5.837, 6.192], [5.691, 1.453, 12.873], [2.876, 1.287, 7.768], [7.551, 4.949, 15.247], [8.455, 3.114, 7.835], [5.592, 3.574, 6.087], [1.772, 5.672, 12.325], [9.53, 8.482, 6.431], [0.432, 0.506, 7.76], [6.58, 5.996, 6.144], [1.726, 0.815, 5.482], [2.922, 7.904, 10.714], [4.114, 5.325, 7.078], [0.811, 6.047, 8.771], [7.326, 1.817, 5.806], [7.919, 7.662, 11.487], [4.619, 9.547, 12.551], [4.59, 0.595, 12.037], [5.225, 8.055, 12.677], [1.43, 6.865, 7.519], [7.257, 1.876, 13.151], [1.761, 5.754, 6.368], [8.372, 4.57, 11.825], [0.722, 4.164, 10.418], [8.563, 4.352, 5.536], [4.209, 6.754, 12.466], [5.712, 1.647, 7.92], [4.286, 9.601, 8.788], [5.797, 2.002, 6.349], [8.917, 8.784, 12.174], [2.737, 7.598, 8.149], [9.898, 2.016, 5.84], [8.212, 3.088, 20.704], [9.685, 10.086, 22.089], [4.347, 8.332, 18.673], [9.687, 3.087, 22.089], [1.848, 8.336, 20.986], [1.701, 8.437, 18.722], [0.481, 4.835, 22.457], [2.961, 6.586, 20.701], [3.482, 3.8, 17.131], [5.682, 6.588, 20.507], [8.54, 1.338, 22.518], [3.289, 4.837, 22.515], [8.21, 6.59, 20.705], [0.678, 7.514, 16.375], [5.255, 3.224, 18.501], [3.112, 8.182, 16.94], [0.48, 8.337, 22.46], [3.789, 2.283, 15.448], [5.681, 10.087, 20.508], [5.301, 10.198, 18.417], [6.705, 1.344, 18.794], [0.592, 6.629, 18.236], [0.434, 3.086, 20.501], [5.729, 1.336, 22.464], [2.963, 3.087, 20.701], [8.54, 8.339, 22.518], [4.435, 3.086, 22.091], [4.713, 7.021, 16.536], [7.098, 1.338, 20.993], [3.288, 1.338, 22.514], [9.828, 5.107, 17.878], [4.128, 1.553, 18.512], [7.1, 4.838, 20.991], [8.941, 2.764, 17.479], [5.576, 6.747, 18.439], [0.316, 9.96, 18.334], [0.432, 10.086, 20.502], [4.235, 5.122, 18.77], [0.432, 6.587, 20.502], [8.541, 4.839, 22.517], [8.068, 8.605, 17.225], [7.096, 8.338, 20.994], [1.85, 4.835, 20.986], [1.179, 2.682, 16.648], [5.916, 6.062, 15.184], [2.763, 1.429, 16.947], [6.422, 3.125, 16.907], [4.432, 10.086, 22.092], [9.114, 10.479, 17.36], [6.81, 4.824, 18.853], [1.779, 4.614, 18.828], [7.959, 4.609, 17.112], [1.849, 1.337, 20.985], [9.686, 6.587, 22.089], [9.652, 8.183, 18.447], [5.73, 4.836, 22.462], [2.672, 8.875, 15.079], [4.433, 6.585, 22.092], [5.684, 3.086, 20.507], [7.61, 1.383, 16.725], [8.965, 7.927, 15.589], [6.855, 8.406, 18.903], [3.288, 8.337, 22.513], [2.491, 6.183, 17.398], [0.48, 1.338, 22.457], [7.581, 1.69, 14.747], [0.318, 9.133, 14.701], [1.295, 1.275, 18.79], [0.287, 3.156, 18.233], [2.96, 10.087, 20.702], [8.209, 10.088, 20.705], [5.728, 8.337, 22.466], [3.011, 4.995, 17.998], [6.616, 10.052, 16.827], [3.844, 10.133, 17.024], [1.371, 10.287, 16.514], [10.288, 8.138, 15.494], [1.5, 9.46, 15.322], [3.958, 3.591, 15.748], [4.554, 4.589, 15.082], [5.937, 7.656, 14.062], [7.105, 6.642, 17.03]]}, "structure_after_r2SCAN": {"cell_angstrom": [10.5, 10.5, 28.0], "elements": "O O O Si O Si Si Si Si O O O Si O O Si O O Si O Si O O Si O Si O Si O Si O O O O O Si O O Si O Si O O O O O O Si O O O O O O O Si O Si Si Si Si O Si O O O O O Si O O O O Hf O Hf Hf O O O O O O O O O Hf Hf O O O Hf O Hf O O O O Hf O Hf O O O Hf O Hf Hf O O O O Hf Hf Hf O Hf Hf O Hf O O O Hf Hf Hf O O O Hf O Hf O O O O O O O O Hf O O O B O O O B B B O O O", "tags": "1010011110010111110000110000100011111101010100100001000111101011010101002212212212222111212111222221221121112122122111121111221212211121211112221111111111", "positions_angstrom": [[3.049, 5.352, 10.264], [8.64, 5.703, 7.762], [1.912, 9.76, 9.442], [5.654, 4.928, 6.953], [6.681, 10.021, 9.062], [5.332, 0.353, 8.941], [0.706, 4.396, 12.013], [2.922, 6.428, 11.489], [1.71, 4.866, 9.43], [6.353, 4.644, 8.399], [8.553, 8.902, 7.644], [1.123, 2.901, 12.476], [1.719, 0.686, 8.743], [8.054, 0.924, 12.206], [7.743, 6.199, 12.039], [9.146, 10.353, 11.648], [4.784, 0.986, 10.324], [0.15, 0.436, 11.99], [2.967, 1.622, 6.174], [2.766, 3.223, 5.863], [8.082, 9.222, 9.142], [2.188, 3.916, 8.232], [8.044, 7.771, 9.87], [1.353, 1.505, 11.637], [8.873, 7.211, 5.615], [7.969, 4.474, 8.609], [9.904, 9.843, 5.603], [2.728, 4.519, 6.817], [9.704, 4.67, 12.503], [0.227, 0.651, 6.144], [0.451, 7.987, 6.985], [4.494, 1.259, 5.681], [7.348, 3.478, 12.43], [9.06, 10.196, 10.02], [8.309, 4.438, 10.176], [3.076, 8.674, 9.275], [1.424, 1.668, 10.008], [6.166, 8.143, 11.475], [8.563, 2.838, 6.221], [2.841, 1.117, 12.123], [8.208, 5.837, 6.192], [5.495, 1.572, 12.707], [2.876, 1.287, 7.768], [6.66, 5.143, 14.896], [8.455, 3.114, 7.835], [5.592, 3.574, 6.087], [1.674, 5.724, 12.329], [9.53, 8.482, 6.431], [0.432, 0.506, 7.76], [6.58, 5.996, 6.144], [1.726, 0.815, 5.482], [2.986, 7.866, 10.704], [4.114, 5.325, 7.078], [0.811, 6.047, 8.771], [7.326, 1.817, 5.806], [7.724, 7.708, 11.458], [4.359, 9.679, 12.347], [4.384, 0.734, 11.886], [5.046, 8.269, 12.605], [1.43, 6.865, 7.519], [7.058, 1.959, 12.988], [1.761, 5.754, 6.368], [8.243, 4.666, 11.79], [0.657, 4.209, 10.416], [8.563, 4.352, 5.536], [4.111, 6.809, 12.605], [5.712, 1.647, 7.92], [4.329, 9.547, 8.717], [5.797, 2.002, 6.349], [8.688, 8.836, 12.157], [2.737, 7.598, 8.149], [9.898, 2.016, 5.84], [7.37, 3.333, 20.36], [8.844, 10.332, 21.745], [3.503, 8.549, 18.309], [8.846, 3.332, 21.745], [1.006, 8.582, 20.642], [0.874, 8.672, 18.401], [-0.36, 5.08, 22.113], [2.12, 6.832, 20.357], [2.643, 4.025, 16.804], [4.84, 6.834, 20.163], [7.698, 1.583, 22.174], [2.447, 5.082, 22.171], [7.368, 6.835, 20.361], [-0.034, 7.815, 16.049], [4.444, 3.447, 18.15], [2.272, 8.407, 16.56], [-0.361, 8.583, 22.116], [2.968, 2.5, 15.124], [4.839, 10.332, 20.164], [4.474, 10.415, 18.065], [5.876, 1.578, 18.49], [-0.22, 6.855, 17.889], [-0.407, 3.331, 20.157], [4.888, 1.582, 22.12], [2.122, 3.332, 20.357], [7.699, 8.584, 22.174], [3.593, 3.331, 21.747], [3.881, 7.257, 16.148], [6.257, 1.583, 20.649], [2.446, 1.583, 22.17], [9.036, 5.36, 17.418], [3.316, 1.779, 18.172], [6.258, 5.083, 20.647], [8.114, 3.012, 17.283], [4.73, 6.977, 18.078], [-0.493, 10.184, 18.007], [-0.41, 10.331, 20.158], [3.414, 5.353, 18.426], [-0.409, 6.833, 20.158], [7.7, 5.085, 22.173], [7.232, 8.791, 16.856], [6.255, 8.584, 20.65], [1.009, 5.081, 20.642], [0.336, 2.895, 16.299], [5.07, 6.289, 14.776], [1.941, 1.653, 16.614], [5.622, 3.318, 16.563], [3.59, 10.332, 21.748], [8.29, 10.674, 17.101], [5.99, 5.051, 18.502], [0.955, 4.864, 18.496], [7.134, 4.84, 16.76], [1.008, 1.583, 20.641], [8.844, 6.833, 21.745], [8.832, 8.377, 18.065], [4.888, 5.082, 22.118], [1.87, 9.185, 14.709], [3.591, 6.831, 21.748], [4.843, 3.331, 20.163], [6.868, 1.585, 16.505], [8.23, 8.119, 15.283], [6.021, 8.635, 18.55], [2.446, 8.582, 22.169], [1.677, 6.408, 17.048], [-0.361, 1.583, 22.113], [7.26, 1.834, 14.589], [-0.495, 9.418, 14.389], [0.48, 1.518, 18.458], [-0.515, 3.406, 17.884], [2.118, 10.333, 20.358], [7.368, 10.333, 20.361], [4.887, 8.582, 22.122], [2.191, 5.226, 17.651], [5.802, 10.291, 16.502], [3.013, 10.357, 16.689], [0.551, 10.546, 16.184], [9.535, 8.394, 15.178], [0.698, 9.755, 14.977], [3.113, 3.818, 15.415], [3.672, 4.817, 14.738], [5.64, 8.069, 14.066], [6.268, 6.846, 16.683]]}, "run_times": ["melt and quench of 2 cells with the learned potential PET-MAD, 64 runs (154 atoms): 2,157 to 5,452 s each on 4 vCPUs (AMD EPYC, Intel Xeon).", "r²SCAN relaxation, 128 runs (154 atoms): 102 to 802 s each on 16 vCPUs (AMD EPYC, Intel Xeon).", "HSE06 single point, 4 runs (154 atoms): 323 to 417 s each on 16 vCPUs (AMD EPYC)."]}